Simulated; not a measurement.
{"formula": "K3(SeO4)F", "space_group": "I4/mcm", "property": "relaxed structure and formation energy", "method": {"name": "r²SCAN", "program": "dft", "known_error": "On oxides and halides in our tests, it missed measured formation enthalpies by 0.07 eV per atom and volumes by 1% on average. Its competing phases and elements may have used one too. Put on one zero, their energies agreed within 0.13 meV per atom in nine of ten, but about one magnetic run in fifty ended in another state."}, "notes": ["A learned potential took the relaxation's first steps, and DFT finished it. No distortion of lower symmetry was looked for, except any that an order of spins or orbitals brings, so the crystal may be unstable against one.", "The hull is built from a list of measured and predicted phases of these elements, in the same method. Most of those were relaxed by a learned potential and then loosely by DFT, which in a few left the potential's cell as it was.", "A label such as K1 counts that element's sites, in the structure's order.", "The formation energy is relative to bcc K, trigonal Se, O₂ molecules and F₂ molecules.", "Our list of phases has no other structure of this formula, so none was compared.", "The gap in r²SCAN is typically 20 to 30% too narrow, by our tests."], "structure": {"cell": {"a": 7.282, "c": 11.429}, "sites": [["K", "4a", 0, 0, 0.25], ["K", "8h", 0.1875, 0.6875, 0], ["Se", "4b", 0, 0.5, 0.25], ["O", "16l", 0.1286, 0.6286, 0.3356], ["F", "4c", 0, 0, 0]], "relaxed_in": "r²SCAN", "before_relaxation": {"source": "a calculated one from the Materials Project", "space_group": "I4/mcm", "cell": {"a": 7.477, "c": 11.648}, "sites": [["K", "4a", 0, 0, 0.25], ["K", "8h", 0.1906, 0.6906, 0], ["Se", "4b", 0, 0.5, 0.25], ["O", "16l", 0.1275, 0.6275, 0.3354], ["F", "4c", 0, 0, 0]]}}, "values": {"formation_energy_eV_per_atom": -1.856, "energy_above_hull_meV_per_atom": 0, "cohesive_energy_eV_per_atom": 3.78, "band_gap_eV": 4.95, "gap_is_direct": false, "least_direct_gap_eV": 5.06, "density_g_per_cm3": 3.06, "volume_Å3_per_atom": 16.84, "magnetic_order": "none", "dimensions_of_bonding": 3, "is_polar": false, "nearest_neighbours_Å": {"Se–O": 1.65, "K–F": 2.65}, "neighbours": {"K1": "2 F at 2.86 Å and 8 O at 3.02 Å", "K2": "2 F at 2.65 Å and 6 O (2 at 2.67 and 4 at 3.00 Å)", "Se": "4 O at 1.65 Å [SeO₄ tetrahedron]", "O": "1 Se at 1.65 Å and 5 K (1 at 2.67, 2 at 3.00 and 2 at 3.02 Å)", "F": "6 K (4 at 2.65 and 2 at 2.86 Å)"}, "shortest_distances_of_other_pairs_Å": {"K–K": 3.75}, "lowest_mixture_of_other_formulas": [{"formula": "K2SeO4", "space_group": "Pnma", "share_of_atoms": 0.778, "formation_energy_eV_per_atom": -1.55, "structure_is_from": "the Materials Project"}, {"formula": "KF", "space_group": "Fm-3m", "share_of_atoms": 0.222, "formation_energy_eV_per_atom": -2.929, "structure_is_from": "the Materials Project"}], "energy_above_that_mixture_meV_per_atom": 0}, "notes_on_the_results": {"notes": ["The relaxed crystal is itself among the listed phases, one from the Materials Project, and the Materials Project or the COD lists a sample in its space group.", "No moments survive from a start with parallel spins.", "The band gap is indirect, from the zone-boundary point k = (0.5, 0.5, 0) to Γ. The least direct gap lies at Γ. Here k is in the reciprocal axes of the conventional cell."]}, "run_times": {"relaxation_and_ground_state": ["r²SCAN single point, 2 runs (18 atoms): 9 s (32 k-points, spin-polarised) and 10 s (5×5×5 k-mesh) on 4 vCPUs (AMD EPYC).", "r²SCAN relaxation (18 atoms, 32 k-points, 5 steps): 10 s on 4 vCPUs (AMD EPYC).", "r²SCAN single point with band energies (18 atoms, 32 k-points, bands at 43 k-points): 7 s on 16 vCPUs (AMD EPYC).", "r²SCAN single point with band energies (18 atoms, 32 k-points, bands at 17 k-points): 15 s on 4 vCPUs (AMD EPYC).", "Together these used 4.8 vCPU-minutes."]}}